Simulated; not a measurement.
{"material": "amorphous SiO₂/largely crystalline HfO₂ with an oxide layer of V", "family": "dipole layers between amorphous silica and largely crystalline hafnia", "design": {"dopant": "V", "codopant": null, "share": 50}, "added_cations_1e14_per_cm2": {"V": 7.26}, "method": "Learned potentials made this structure. NEP89 quenched the two films, and PET-MAD relaxed them, and then, with every mass set to 25 u, melted the middle of the stack at 5000 K, held it at 3200 K for 4.5 ps, cooled it to 1400 K in 9 ps and then to 100 K, and relaxed it. r²SCAN at 500 eV (PAW, Γ point, dipole correction) then relaxed it for up to 12 steps, towards 0.12 eV/Å. Atoms tagged 0 stayed where the potentials put them, and those tagged 2 moved as one body. The undoped stacks' and crystalline oxides' values were calculated beforehand in the DFT code, with the same PAW files. A threshold shift is the vacuum step of a blank, which is the same stack with a layer of HfO₂, less this stack's.", "check_against_measurements": "This method missed its check: for six elements, differences between mean shifts were 0.32 V off, where 0.25 was allowed and predicting no change gives 0.44. That supports a large change's direction, and not its size. The other quantities are unchecked. No measured shift was compared for V.", "limits": "There is no silicon channel, gate metal or fixed charge, and the layer was put at the interface by hand. The potentials have no explicit long-range electrostatics. PET-MAD's energies favour large dipoles more than r²SCAN's do, so it probably exaggerates differences between layers. The slab's free faces can set its gap. The melt's height is fixed by an assumed volume for each oxide, which the added thickness mostly repeats.", "note": "This is one small glass. Its step scatters from glass to glass by 0.6 to 1.2 V, depending on the layer, so only the mean of many is a prediction. A state's shares are as the DFT code divides it among the atoms, and another division would give other shares.", "zero_of_the_shifts": "The blank only adds HfO₂ to HfO₂, which should shift nothing, yet its vacuum step lies 0.26 ± 0.05 V from that of the stack with no layer, for an unknown cause. So the zero of these shifts is unsure by about that much, and those from the blank were mostly more negative than the measured ones.", "threshold_shift_of_all_cells_V": {"mean": -0.254, "standard_error": 0.067, "cells": 125, "mean_from_the_stack_with_no_layer": 0.003}, "r2SCAN": {"vacuum_step_hafnia_less_silica_eV": -1.977, "slab_gap_eV": 2.004, "highest_filled_state_shares": {"O": 0.95, "Si": 0.01, "Hf": 0.02, "V": 0.02}, "lowest_empty_state_shares": {"O": 0.25, "Si": 0.0, "Hf": 0.02, "V": 0.74}, "threshold_shift_V": 0.961, "largest_force_left_eV_per_angstrom": 0.083, "dopants": {"V": {"effective_coordination_number": 3.89, "oxygen_bond_angstrom": 1.721, "share_of_its_oxygens_on_Si": 0.04, "share_of_its_oxygens_on_Hf": 0.68}}, "Si_O_Si_bridges": 47, "oxygens_on_one_Si": 2, "O_O_bonds": 0}, "structure_from_the_learned_potentials": {"cell_angstrom": [10.5, 10.5, 30.0], "elements": "O Si O O O Si Si Si Si O O Si O O O O Si O O O O O O Si O Si O O O O O Si O O O O Si O O Si O O Si O Si Si O O O Si Si Si Si O Si Si O Si O O O Si Si O O O O O O O O O O Hf O O O Hf Hf Hf O O O Hf O O O O Hf Hf Hf Hf O Hf Hf O O O O O Hf Hf O O O Hf Hf Hf O O O O O O O Hf O O O O O O O Hf O O Hf Hf Hf O O Hf O O O O Hf O O O O O O Hf O V O V O O V O O O V O O O O O O O O O O V V O V V O O", "tags": "1001110111111100000110001101011101111010101110000101000111010000011100012222111221212111111121221122212122212222111211122112121221112211221122121111111111111111111111111111", "positions_angstrom": [[4.788, 10.262, 11.845], [4.524, 10.298, 5.829], [1.972, 4.996, 6.375], [3.272, 0.062, 9.759], [1.852, 5.415, 10.582], [4.093, 2.969, 12.128], [3.104, 3.962, 6.945], [0.854, 6.156, 11.662], [5.761, 9.157, 11.188], [0.921, 8.736, 10.049], [7.869, 6.656, 12.934], [0.826, 9.052, 11.647], [3.114, 1.712, 11.916], [7.284, 2.885, 10.289], [4.598, 0.019, 7.467], [3.506, 0.895, 5.166], [0.924, 6.164, 6.84], [7.426, 4.479, 6.222], [9.435, 8.549, 8.539], [1.058, 5.174, 12.975], [7.323, 9.406, 11.449], [1.912, 10.171, 6.771], [0.801, 6.593, 8.409], [9.848, 1.529, 6.173], [1.018, 7.623, 12.375], [7.248, 5.382, 12.181], [3.828, 8.836, 5.605], [8.088, 1.287, 12.158], [4.62, 3.964, 6.278], [3.397, 3.777, 13.334], [4.229, 6.267, 10.377], [10.481, 7.586, 9.382], [3.237, 8.404, 8.124], [5.63, 2.477, 12.34], [5.653, 5.33, 12.513], [3.717, 9.656, 19.406], [3.307, 0.233, 11.382], [7.57, 10.186, 7.422], [7.834, 3.925, 12.616], [2.565, 8.672, 6.649], [9.925, 9.827, 11.952], [9.697, 3.078, 6.58], [7.189, 2.605, 11.894], [5.435, 7.816, 12.006], [4.618, 6.443, 11.952], [2.15, 1.126, 6.049], [9.974, 0.565, 7.486], [9.91, 5.659, 6.456], [6.497, 2.114, 6.809], [3.292, 4.996, 9.964], [7.138, 0.727, 6.239], [8.554, 10.456, 11.352], [8.919, 4.444, 6.928], [8.658, 4.427, 8.546], [4.135, 9.626, 8.752], [7.335, 4.28, 9.472], [5.407, 9.066, 9.598], [2.56, 5.123, 13.691], [6.092, 4.233, 8.424], [2.101, 9.923, 12.069], [2.488, 2.455, 6.945], [8.942, 10.105, 8.304], [6.124, 3.7, 6.881], [1.508, 7.546, 6.166], [8.492, 1.073, 5.394], [7.329, 5.493, 10.544], [8.763, 0.269, 9.77], [10.083, 6.566, 10.633], [3.309, 4.565, 8.41], [6.03, 0.002, 5.293], [0.724, 1.404, 5.316], [3.978, 3.761, 10.731], [3.589, 2.77, 23.016], [5.339, 3.887, 23.298], [0.093, 5.297, 22.816], [5.333, 5.258, 24.766], [1.746, 9.506, 21.085], [7.173, 0.336, 20.786], [8.671, 8.177, 19.263], [7.092, 1.304, 24.407], [7.09, 0.047, 22.825], [1.682, 1.5, 20.652], [1.838, 0.008, 24.779], [3.528, 0.544, 20.791], [7.087, 8.021, 23.008], [8.865, 9.388, 21.155], [8.88, 1.495, 21.142], [9.801, 10.224, 18.91], [2.091, 8.26, 19.38], [1.727, 3.157, 19.34], [0.152, 6.017, 20.868], [3.305, 5.928, 16.992], [3.578, 5.298, 22.816], [6.914, 5.5, 20.601], [8.843, 3.886, 23.3], [8.836, 5.261, 24.767], [6.125, 1.449, 15.244], [2.974, 4.682, 18.686], [8.845, 0.008, 24.777], [5.34, 0.009, 24.78], [5.337, 9.139, 23.307], [3.63, 5.5, 20.563], [3.586, 0.046, 22.823], [5.319, 6.707, 20.886], [0.092, 2.771, 23.018], [3.583, 6.549, 24.401], [1.84, 3.888, 23.304], [10.486, 0.379, 20.748], [0.091, 0.048, 22.819], [0.086, 8.023, 23.011], [5.343, 2.451, 24.827], [1.832, 7.701, 24.831], [8.804, 4.118, 21.18], [3.745, 7.096, 18.949], [5.457, 9.415, 21.23], [3.591, 1.302, 24.407], [6.888, 6.926, 18.928], [8.665, 6.648, 20.741], [7.091, 9.531, 19.255], [1.842, 2.451, 24.834], [5.338, 7.698, 24.829], [7.135, 3.733, 16.292], [5.851, 4.387, 18.955], [7.085, 6.551, 24.396], [8.231, 4.347, 18.797], [7.082, 5.297, 22.812], [5.367, 8.35, 19.476], [8.838, 9.139, 23.303], [0.092, 1.3, 24.407], [1.493, 6.906, 17.616], [7.507, 6.712, 15.637], [7.097, 5.554, 17.226], [7.094, 2.772, 23.013], [8.833, 7.701, 24.828], [5.66, 8.581, 14.659], [1.902, 4.197, 21.132], [1.836, 9.139, 23.304], [3.585, 8.022, 23.017], [0.124, 7.738, 19.676], [8.75, 9.034, 17.0], [1.836, 5.259, 24.778], [8.841, 2.452, 24.834], [10.241, 2.386, 19.196], [0.086, 6.553, 24.401], [2.584, 5.243, 15.289], [5.402, 2.766, 19.413], [5.416, 1.408, 20.828], [8.76, 3.051, 19.77], [0.078, 4.767, 16.529], [3.364, 6.366, 12.957], [6.711, 2.104, 16.552], [2.051, 1.864, 17.631], [3.687, 2.412, 19.669], [3.435, 7.789, 16.02], [0.085, 5.851, 17.678], [8.226, 1.209, 17.017], [5.336, 8.961, 17.351], [1.71, 9.676, 17.898], [5.401, 2.036, 17.811], [9.046, 6.626, 17.767], [0.289, 0.363, 16.116], [8.343, 8.891, 14.347], [7.24, 2.125, 19.523], [2.068, 6.773, 20.897], [5.298, 4.118, 21.197], [7.287, 7.726, 14.288], [4.53, 9.019, 15.909], [0.35, 4.909, 19.211], [9.42, 10.484, 17.207], [1.945, 0.401, 16.808], [5.222, 5.792, 16.818], [3.371, 0.0, 15.876]]}, "structure_after_r2SCAN": {"cell_angstrom": [10.5, 10.5, 30.0], "elements": "O Si O O O Si Si Si Si O O Si O O O O Si O O O O O O Si O Si O O O O O Si O O O O Si O O Si O O Si O Si Si O O O Si Si Si Si O Si Si O Si O O O Si Si O O O O O O O O O O Hf O O O Hf Hf Hf O O O Hf O O O O Hf Hf Hf Hf O Hf Hf O O O O O Hf Hf O O O Hf Hf Hf O O O O O O O Hf O O O O O O O Hf O O Hf Hf Hf O O Hf O O O O Hf O O O O O O Hf O V O V O O V O O O V O O O O O O O O O O V V O V V O O", "tags": "1001110111111100000110001101011101111010101110000101000111010000011100012222111221212111111121221122212122212222111211122112121221112211221122121111111111111111111111111111", "positions_angstrom": [[4.801, 10.244, 11.849], [4.524, 10.298, 5.829], [1.972, 4.996, 6.375], [3.272, 0.052, 9.768], [1.887, 5.437, 10.576], [4.115, 2.945, 12.107], [3.104, 3.962, 6.945], [0.871, 6.153, 11.646], [5.777, 9.15, 11.18], [0.938, 8.712, 10.058], [7.947, 6.653, 12.855], [0.836, 9.041, 11.65], [3.134, 1.689, 11.921], [7.296, 2.871, 10.278], [4.598, 0.019, 7.467], [3.506, 0.895, 5.166], [0.924, 6.164, 6.84], [7.426, 4.479, 6.222], [9.435, 8.549, 8.539], [1.079, 5.162, 12.952], [7.337, 9.408, 11.45], [1.912, 10.171, 6.771], [0.801, 6.593, 8.409], [9.848, 1.529, 6.173], [1.015, 7.611, 12.383], [7.281, 5.371, 12.155], [3.828, 8.836, 5.605], [8.115, 1.284, 12.157], [4.62, 3.964, 6.278], [3.426, 3.763, 13.31], [4.281, 6.237, 10.367], [10.483, 7.584, 9.378], [3.237, 8.404, 8.124], [5.654, 2.468, 12.324], [5.697, 5.336, 12.53], [3.862, 9.597, 19.311], [3.32, 0.21, 11.387], [7.57, 10.186, 7.422], [7.861, 3.916, 12.6], [2.565, 8.672, 6.649], [9.942, 9.826, 11.943], [9.697, 3.078, 6.58], [7.212, 2.596, 11.881], [5.464, 7.807, 11.998], [4.66, 6.429, 11.936], [2.15, 1.126, 6.049], [9.974, 0.565, 7.486], [9.91, 5.659, 6.456], [6.497, 2.114, 6.809], [3.318, 4.99, 9.955], [7.138, 0.727, 6.239], [8.572, 10.455, 11.345], [8.919, 4.444, 6.928], [8.658, 4.427, 8.546], [4.135, 9.626, 8.752], [7.337, 4.265, 9.457], [5.413, 9.065, 9.596], [2.585, 5.108, 13.644], [6.092, 4.233, 8.424], [2.119, 9.898, 12.078], [2.488, 2.455, 6.945], [8.942, 10.105, 8.304], [6.124, 3.7, 6.881], [1.508, 7.546, 6.166], [8.492, 1.073, 5.394], [7.326, 5.479, 10.527], [8.768, 0.268, 9.769], [10.094, 6.554, 10.627], [3.309, 4.565, 8.41], [6.03, 0.002, 5.293], [0.724, 1.404, 5.316], [3.988, 3.739, 10.714], [3.747, 2.749, 22.894], [5.497, 3.866, 23.175], [0.251, 5.276, 22.693], [5.491, 5.237, 24.644], [1.898, 9.473, 20.973], [7.332, 0.312, 20.666], [8.818, 8.14, 19.12], [7.25, 1.283, 24.284], [7.248, 0.026, 22.703], [1.818, 1.452, 20.489], [1.996, -0.013, 24.656], [3.662, 0.502, 20.665], [7.245, 8.0, 22.886], [9.021, 9.362, 21.035], [9.062, 1.466, 21.011], [9.914, 10.21, 18.774], [2.249, 8.209, 19.254], [1.872, 3.125, 19.203], [0.288, 6.011, 20.756], [3.46, 5.904, 16.891], [3.736, 5.277, 22.693], [7.072, 5.453, 20.467], [9.001, 3.865, 23.178], [8.994, 5.239, 24.645], [6.242, 1.408, 15.103], [3.119, 4.638, 18.568], [9.003, -0.013, 24.655], [5.498, -0.012, 24.658], [5.495, 9.118, 23.185], [3.781, 5.454, 20.444], [3.744, 0.025, 22.701], [5.483, 6.658, 20.774], [0.25, 2.75, 22.896], [3.741, 6.528, 24.279], [1.998, 3.867, 23.182], [10.64, 0.311, 20.62], [0.249, 0.027, 22.697], [0.244, 8.001, 22.888], [5.501, 2.43, 24.704], [1.99, 7.68, 24.708], [8.968, 4.087, 21.064], [3.91, 7.045, 18.836], [5.612, 9.395, 21.111], [3.749, 1.28, 24.284], [7.033, 6.874, 18.795], [8.804, 6.622, 20.614], [7.243, 9.489, 19.154], [2.0, 2.429, 24.712], [5.496, 7.677, 24.706], [7.279, 3.671, 16.172], [5.981, 4.337, 18.837], [7.243, 6.53, 24.274], [8.373, 4.31, 18.689], [7.24, 5.276, 22.689], [5.526, 8.306, 19.371], [8.996, 9.118, 23.181], [0.25, 1.278, 24.285], [1.65, 6.883, 17.531], [7.629, 6.694, 15.54], [7.238, 5.495, 17.094], [7.252, 2.751, 22.891], [8.991, 7.68, 24.705], [5.838, 8.63, 14.589], [2.087, 4.142, 21.012], [1.994, 9.118, 23.182], [3.743, 8.001, 22.894], [0.268, 7.729, 19.565], [8.876, 8.928, 16.921], [1.994, 5.238, 24.655], [8.999, 2.43, 24.711], [10.383, 2.372, 19.026], [0.244, 6.532, 24.278], [2.645, 5.224, 15.241], [5.548, 2.711, 19.299], [5.558, 1.37, 20.7], [8.926, 3.014, 19.655], [0.25, 4.687, 16.464], [3.389, 6.352, 12.92], [6.853, 2.041, 16.415], [2.158, 1.858, 17.466], [3.827, 2.36, 19.528], [3.608, 7.757, 15.92], [0.247, 5.81, 17.579], [8.342, 1.118, 16.874], [5.453, 8.97, 17.273], [1.853, 9.704, 17.841], [5.574, 1.982, 17.693], [9.201, 6.55, 17.662], [0.41, 0.253, 15.977], [8.53, 8.868, 14.279], [7.399, 2.09, 19.413], [2.219, 6.735, 20.769], [5.446, 4.066, 21.072], [7.432, 7.742, 14.21], [4.67, 9.021, 15.818], [0.493, 4.885, 19.122], [9.542, 10.399, 17.064], [2.06, 0.373, 16.681], [5.368, 5.738, 16.702], [3.487, -0.033, 15.758]]}, "run_times": ["melt and quench of 2 cells with the learned potential PET-MAD, 64 runs (172 atoms): 2,081 to 5,936 s each on 4 vCPUs (AMD EPYC, Intel Xeon).", "r²SCAN relaxation, 128 runs (172 atoms): 104 to 733 s each on 16 vCPUs (AMD EPYC, Intel Xeon).", "HSE06 single point, 4 runs (172 atoms): 557 to 805 s each on 16 vCPUs (AMD EPYC)."]}